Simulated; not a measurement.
{"formula": "Y5Fe", "space_group": "C2/m", "property": "orbital make-up of the electronic states", "method": {"name": "r²SCAN, with Löwdin's projections of the states", "program": "our DFT code", "known_error": "In our tests on 61 crystals, our DFT code and VASP agreed within 0.05 eV on a centre and 1 point on a share nine times in ten, but another choice of orbitals often changes a share by 10 to 60% of itself, and typically moves a centre by 0.1 eV, or by 0.3 for an early metal's d and 0.7 for a metal's p."}, "notes": ["Our DFT code projects the states on free atoms' orbitals, made orthogonal by Löwdin's method, and our own script averages over energy, so counts and shares are approximate.", "The remaining notes are on the crystal's structure and ground state.", "r²SCAN puts the magnetic metals Cr, Fe and Co too low in energy beside many of their compounds, so one that has been made can seem unstable, most of all where that element is among its competing phases.", "r²SCAN can give a metal moments that are too large, or that the real one lacks, and can choose the wrong order."], "values": {"filled_shells": null, "shares_at_the_fermi_level_percent": null}, "structure": {"cell": {"a": 12.234, "b": 3.6, "c": 8.602, "beta": 111.66}, "sites": [["Y", "2a", 0, 0, 0], ["Y", "4i", 0.3305, 0, 0.206], ["Y", "4i", 0.3706, 0, 0.6303], ["Fe", "2c", 0, 0, 0.5]], "relaxed_in": "r²SCAN", "starting_structure": "a calculated one from the Alexandria database"}, "ground_state": {"method": "r²SCAN", "program": "our DFT code", "energy_above_hull_meV_per_atom": 123, "magnetic_order": "antiferromagnetic"}, "notes_on_the_results": {"notes": ["A run for this analysis departs from the ground state's: a moment differs by 0.17 μB. So one of the two isn't converged, or they are in different states. For that reason its figures, which follow, don't count as the crystal's values. Filled states per atom, of the shells that this analysis covers, with their centre, and in brackets their mean energies around the 10% and the 90% mark: Y 4d, 2.1 electrons at −1.02 eV (−2.43 to −0.19); Fe 3d, 6.7 electrons at −2.00 eV (−3.00 to −0.40). Energies are from the Fermi level, and states are counted down to −12 eV, or −17 for Y 4d. A shell may have gaps between its marks, and a little weight in a distant band can pull either one far out. The d shell of Y is wide enough to take in part of its neighbours' states, so its count can be too high.", "A run for this analysis departs from the ground state's: a moment differs by 0.17 μB. So one of the two isn't converged, or they are in different states. For that reason its figures, which follow, don't count as the crystal's values. States at the Fermi level, per eV and per atom of each element: Y 4d 0.723 and Fe 3d 0.446. So the states there are 78% Y 4d, 10% Fe 3d and 13% in other orbitals. The d shell of Y is wide enough to take in part of its neighbours' states, so its share can be too high. All the states, of both spins, per eV and atom: 0.777 at the Fermi level. Below it they average 1.422 over 0.3 eV and 1.226 over 1.5 eV, and above it 1.221 and 1.244. Within 1.5 eV of the Fermi level, and averaged over about 0.1 eV, that density is highest (1.81) at −0.30 eV, and stays above half of that from −1.28 to −0.03 eV. It is lowest (0.78) at the Fermi level.", "The remaining notes are on the crystal's structure and ground state.", "Against the structure on which the magnetic orders were first compared, the lowest one's relaxation shifts atoms by up to 0.04 Å."]}, "run_times": {"this_property": ["Our DFT code, r²SCAN single point with density of states, 2 runs (12 atoms, 2,166-point k-mesh for the density of states, spin-polarised): 8.5 min (300 k-points) and 14 min (1,125 k-points) on 16 vCPUs (Intel Xeon)."]}}